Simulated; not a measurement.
{"formula": "Yb3Cu4Si4", "space_group": "Immm", "property": "plasma frequency and Fermi velocity", "method": {"name": "r²SCAN", "program": "The DFT code and BoltzTraP2 26.3.1", "known_error": "In our tests on 28 metals, its plasma frequencies missed the measured ones by 13% in the median and were mostly too high, most of all in the magnets Fe and FeSn, at 1.7 and 2.6 times the measured."}, "notes": ["These are the figures of the magnetic order that is given, and can change much with that order.", "The remaining notes are on the crystal's structure and ground state.", "r²SCAN binds trivalent Yb too weakly, by about 0.6 eV for each Yb atom beyond its usual error, and divalent YbCl₂ by 0.4, in our tests against measurement. It also puts Yb's filled 4f levels too high, which narrows the gap of a compound of divalent Yb or closes it.", "r²SCAN can give a metal moments that are too large, or that the real one lacks, and can choose the wrong order."], "caution": "Some of these results are doubtful; see the notes after them.", "structure": {"cell": {"a": 4.105, "b": 6.53, "c": 13.515}, "sites": [["Yb", "2a", 0, 0, 0], ["Yb", "4j", 0.5, 0, 0.3707], ["Cu", "8l", 0, 0.3096, 0.3303], ["Si", "4h", 0, 0.1819, 0.5], ["Si", "4i", 0, 0, 0.2173]], "relaxed_in": "r²SCAN", "starting_structure": "a calculated one from the Materials Project"}, "values": {"plasma_frequency_eV": null, "rms_fermi_velocity_1e5_m_per_s": null, "resistivity_times_mean_free_path_1e-16_ohm_m2": null, "spin_polarisation_of_current_percent": null}, "ground_state": {"method": "r²SCAN", "program": "dft", "energy_above_hull_meV_per_atom": 22, "magnetic_order": "ferrimagnetic", "kind_of_order_is_decided_in_this_method": false}, "notes_on_the_results": {"notes": ["The sums over the Fermi surface are at 300 K, without spin–orbit coupling. The plasma frequency is Drude's, unscreened. All electrons are taken to have one mean free path λ, which isn't calculated. Correlations that make electrons heavier are left out. The figures below failed a check, so they are only a guide, and aren't given as values.", "The plasma frequency is 2.69 eV along a, 2.14 along c and 2.08 along b, with a root mean square of 2.32. The root-mean-square velocity is 1.52 × 10⁵ m/s.", "The resistivity times λ is 17.2 × 10⁻¹⁶ Ω m² along a, 21.9 along c and 23.7 along b, with a harmonic mean of 20.6.", "The mean plasma frequency is 1.91 eV for the majority spin and 1.31 eV for the minority spin, which add in squares. In these sums the two spins have 0.30 and 1.18 states per eV and atom, with root-mean-square velocities of 2.76 and 0.96 × 10⁵ m/s. With one relaxation time, the current's spin polarisation is 36%, in favour of the majority spin.", "These figures aren't quite converged: between the two densest k-meshes that gave a result, the lowest, the middle and the highest plasma frequency differ by 0.07, 0.07 and 0.17 eV, and their root mean square by 5%.", "These figures fail our check of the slopes at some points, where the interpolated ones are about 7% too shallow.", "The remaining notes are on the crystal's structure and ground state.", "The magnetic order is undecided, since the runs disagree on how the lowest states rank.", "Spin–orbit coupling takes the ground state's density of states at the Fermi level from 1.28 to 1.61 per eV per atom. So large a change may come from a sharp peak, and is then unreliable.", "Spin–orbit coupling takes the ground state's largest spin moment from 0.43 to 0.27 μB."]}, "run_times": {"this_property": ["r²SCAN single point with band energies, with its SCF unconverged, 74 runs (22 atoms, 288 k-points, spin-polarised): from 6.9 min (bands at 153 k-points) to 22 min (bands at 160 k-points) on 16 vCPUs, summing to 12 h.", "r²SCAN single point with band energies, 75 runs (22 atoms, 288 k-points, spin-polarised): from 2.8 min (bands at 212 k-points) to 77 min (bands at 215 k-points) on 32 vCPUs, summing to 9.7 h.", "BoltzTraP2, band interpolation and Boltzmann transport, 4 runs (22 atoms, 32 bands): from 9 s (68 irreducible k-points) to 20 s (1,305 irreducible k-points) on 4 vCPUs, summing to 52 s.", "BoltzTraP2, band interpolation and Boltzmann transport (22 atoms, 32 bands, 3,614 irreducible k-points): 44 s on 32 vCPUs (Intel Xeon).", "Together these used 504 vCPU-hours."]}}